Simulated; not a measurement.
{"formula": "BN", "space_group": "F-43m", "property": "a dopant's or impurity's charge states, levels and formation energy", "of": {"defect": "P on N's site"}, "series": ["Guests on N's site in BN (F-43m)", "P on N's site in different crystals"], "results": {"r²SCAN": {"method": {"name": "r²SCAN supercell at one k-point, searched from several starting structures in PBEsol, corrected for its size, and set against HSE06's band edges, with the energies of the states that are stable or nearly so from a larger supercell of 280 atoms", "program": "VASP 6.6.1 for the supercells and the alignment of the band edges, and our DFT code for the host's permittivities, gap in HSE06 and competing phases, with our own scripts for the search, the relaxations and the size correction", "known_error": "As it's run here, against 16 measured levels of s and p elements on a site (12 in Si or Ge), this method was 0.09 eV off on average, or 7% of the gap (34% at worst), where guessing mid-gap is 31% off. That passed our mark. It gave no value for 2 more. The tests of the method as it's run here weren't blind: the calculation, and our rules for which values count, were refined after results on those cases had been seen, though nothing was fitted to them. Formation energies were checked only for 8 interstitial 3d metals in Si, and were 0.43 eV (16%) from measured ones on average, and mostly too low.", "formation_energies": "They are VASP's, all lowered by 0.13 eV, which is our DFT code's difference from it on single points at a charge of 0, each with its own elements. That is because VASP's PAW files here are lighter."}, "values": {"host_band_gap_in_HSE06_eV": 5.79, "stable_charges": [1, 0], "transition_levels": [{"charges": "+1/0", "above_valence_band_eV": 0.72, "below_conduction_band_eV": 5.07}], "formation_energy_with_fermi_level_at_valence_band_top_eV": {"+1": 4.76, "0": 5.47}, "formation_energy_with_fermi_level_in_mid_gap_eV": 5.47, "growth_for_these_energies": {"favours_the_defect": "most", "chemical_potentials_from_elements_at_0_K_eV": {"P": 0.0, "N": -1.67}, "in_equilibrium_with": ["solid BP from the Materials Project"]}, "unpaired_electrons": {"+1": 1, "0": 0}, "capture_of_a_carrier": {"charge_before": 1, "captures": "electron", "zero_phonon_line_eV": 5.07, "relaxation_energy_eV": 0.44, "mean_phonon_energy_meV": 139, "huang_rhys_factor": 3.1, "classical_barrier_to_nonradiative_capture_eV": 12.35, "emission_peak_if_radiative_eV": 4.64, "emission_width_at_300_K_eV": 0.58}}, "bader_charges": {"method": "Bader's partition of r²SCAN's density in our DFT code, on VASP's structures and spins, in units of e. They are usually much smaller than formal charges.", "doubt": "For this defect, or for many in silicon, our DFT code warned of the partition, or left some electrons in basins without a nucleus. So all these charges may be far off.", "by_the_cell's_charge": {"+1": {"guest": -1.39, "atom_that_it_replaces": -2.26, "nearest_neighbours": [{"element": "B", "count": 4, "mean_charge": 2.08, "in_the_perfect_crystal": 2.26}]}, "0": {"guest": -1.65, "atom_that_it_replaces": -2.26, "nearest_neighbours": [{"element": "B", "count": 4, "mean_charge": 2.06, "in_the_perfect_crystal": 2.26}]}}}, "second_code": {"method": "Our DFT code repeated the stable states in r²SCAN as single points on VASP's structures and spins, with its own PAW files and its own energies of the elements. It then searched each for a lower electronic state, with the spin free and the atoms held. The structures, the band edges, any change in a larger supercell and any hydrogen-like estimate are taken from the first calculation, so those aren't checked.", "levels_above_valence_band": {"(+1/0)": {"VASP_eV": 0.72, "dft_eV": 0.72, "difference_as_percent_of_the_gap": 0.1}}, "formation_energy_from_the_elements_in_mid_gap": {"VASP_eV": 7.27, "dft_eV": 7.14, "difference_as_percent": -1.8}, "search_by_charge": {"+1": "It found no state more than 0.05 eV lower.", "0": "It found no state more than 0.05 eV lower."}}, "g0w0": {"method": "Our DFT code ran G₀W₀ from r²SCAN, without spin–orbit coupling, on the host's own cell, with a k-mesh of 6×6×6, and on the defect's closed shells, with the supercell's 128 sites and one k-point. A closed shell's quasiparticle gives the level with the atoms held, and our own code corrects that for the cell's size, taking its charge as a point. VASP's energy of the relaxation that follows is added where an electron leaves, and subtracted where one arrives. A level that takes several electrons at once is the mean of its steps. These levels weren't converged in the cell's size or checked against measurements, and a d or f level can depend strongly on the functional from which G₀W₀ starts.", "host's_gap_eV": 6.64, "levels": {"(+1/0)": {"r²SCAN's_level_as_percent_of_HSE06's_gap": 12, "G₀W₀'s_level_above_its_valence_band_eV": 0.5, "as_percent_of_its_gap": 7, "steps": [{"from_charge": 0, "to_charge": 1, "G₀W₀'s_level_with_the_atoms_held_eV": 0.28, "r²SCAN's_relaxation_energy_eV": 0.35, "change_in_a_larger_supercell_eV": -0.13}]}}}}, "HSE06": {"method": {"name": "HSE06 supercell at one k-point, with the atoms relaxed from where r²SCAN left them after a search in PBEsol, and corrected for its size, with r²SCAN's changes of energy in a larger supercell of 280 atoms", "program": "Our DFT code, after the semilocal runs in VASP 6.6.1, with our own scripts for the search, the relaxations and the size correction", "known_error": "As it's run here, against 18 measured levels of s and p elements on a site (13 in Si or Ge), this method was 0.08 eV off on average, or 9% of the gap (36% at worst), and mostly too high, where guessing mid-gap is 32% off. That passed our mark. The tests of the method as it's run here weren't blind: the calculation, and our rules for which values count, were refined after results on those cases had been seen, though nothing was fitted to them."}, "values": {"host_band_gap_eV": 5.79, "stable_charges": [1, 0], "transition_levels": [{"charges": "+1/0", "above_valence_band_eV": 0.35, "below_conduction_band_eV": 5.44}], "capture_of_a_carrier": {"charge_before": 1, "captures": "electron", "zero_phonon_line_eV": 5.44, "relaxation_energy_eV": 0.6, "mean_phonon_energy_meV": 140, "huang_rhys_factor": 4.3, "classical_barrier_to_nonradiative_capture_eV": 9.81, "emission_peak_if_radiative_eV": 4.84, "emission_width_at_300_K_eV": 0.68}}}, "DD-RSH-CAM": {"method": {"name": "DD-RSH-CAM supercell at one k-point, with the atoms relaxed from where r²SCAN left them after a search in PBEsol, and corrected for its size, with r²SCAN's changes of energy in a larger supercell of 280 atoms", "program": "Our DFT code, after the semilocal runs in VASP 6.6.1, with our own scripts for the search, the relaxations and the size correction", "known_error": "As it's run here, against 16 measured levels of s and p elements on a site (13 in Si or Ge), this method was 0.10 eV off on average, or 10% of the gap (42% at worst), and mostly too high, where guessing mid-gap is 31% off. That passed our mark. It gave no value for 2 more. The tests of the method as it's run here weren't blind: the calculation, and our rules for which values count, were refined after results on those cases had been seen, though nothing was fitted to them."}, "values": {"host_band_gap_eV": 6.54, "stable_charges": [1, 0], "transition_levels": [{"charges": "+1/0", "above_valence_band_eV": 0.77, "below_conduction_band_eV": 5.78}], "capture_of_a_carrier": {"charge_before": 1, "captures": "electron", "zero_phonon_line_eV": 5.78, "relaxation_energy_eV": 0.66, "mean_phonon_energy_meV": 140, "huang_rhys_factor": 4.7, "classical_barrier_to_nonradiative_capture_eV": 9.86, "emission_peak_if_radiative_eV": 5.11, "emission_width_at_300_K_eV": 0.72}}}}, "agreement": "The functionals r²SCAN, HSE06 and DD-RSH-CAM agree that this defect can turn positive (a donor level), and that it is stable at a charge of +1 and 0. A level counts here however deep it is, and needn't dope the crystal. The one level that can be compared is (+1/0): r²SCAN, HSE06 and DD-RSH-CAM put it 12%, 6% and 12% of the way up their gaps, and differ by 6% of the gap. These results aren't independent: the hybrids start from r²SCAN's structures and spins, or from each other's, and try no other charge, and r²SCAN takes HSE06's band edges.", "formation_energy_from_the_elements_in_mid_gap": {"about": "The guest comes from its element at 0 K, and any atom that it replaces returns to its own, so no compound limits their chemical potentials. The Fermi level is in the middle of HSE06's gap, and each method has its own lowest charge there. The elements have r²SCAN's structures and magnetic orders in each method, but for weak moments and moves worth under 0.05 eV, and any change that r²SCAN found in a larger supercell is added in each. Unless it's noted otherwise, the r²SCAN and rev-vdW-DF2 values are VASP's, shifted by our DFT code's difference from it on single points in r²SCAN. The HSE06 value comes from the same code and supercells as its levels, with no dispersion forces. The rev-vdW-DF2 value comes from single points in VASP on r²SCAN's structures and spins, at each charge within 0.5 eV of the lowest in r²SCAN. HSE06's and rev-vdW-DF2's formation energies haven't been checked against measurements.", "r²SCAN": {"program": "VASP, shifted towards our DFT code", "charge": 0, "energy_eV": 7.14}, "HSE06": {"program": "our DFT code", "charge": 0, "energy_eV": 6.8, "by_charge_with_fermi_level_at_valence_band_top_eV": {"+1": 6.45, "0": 6.8}}, "rev-vdW-DF2": {"program": "VASP, shifted towards our DFT code", "charge": 0, "energy_eV": 7.02}, "agreement": {"on_the_sign": "they agree", "spread_eV": 0.34, "spread_as_percent_of_the_mean_size": 5}}, "explaining_quantities": {"about": "These are for the first supercell, and the charges that came out stable, except those whose energy is only an estimate. Each functional relaxes from the last one's structure, and stops once it's predicted to gain under 8 meV more (16 in r²SCAN, after its first step), so distances may be a few hundredths of an Å off its own minimum, or still the last one's. One k-point can split bonds that should be equal, by as much as 6% for a soft centre in a narrow gap, and so a splitting of that size doesn't show a real distortion. A guest's move off its site may be false too. Orbitals are Kohn–Sham ones at the supercell's one k-point, which misses the band edges, and count from that functional's own valence-band top with no correction for the cell's charge, so they aren't transition levels. The nearest atoms needn't all be bonded.", "host_band_edges_on_r²SCAN's_structure_with_the_mean_potentials_aligned": {"r²SCAN": {"valence_band_top_eV": 0.0, "conduction_band_bottom_eV": 4.98}, "HSE06": {"valence_band_top_eV": -0.7, "conduction_band_bottom_eV": 5.09}}, "host_static_permittivity_in_r²SCAN_principal_values": [6.9, 6.9, 6.9], "r²SCAN": {"moments_and_shares": "within VASP's atomic spheres", "nearest_atoms_of_the_replaced_atom_Å": {"B": [1.56, 1.56, 1.56, 1.56]}, "by_charge": {"+1": {"nearest_atoms_Å": {"B": [1.75, 1.75, 1.8, 1.8]}, "guest_off_its_site_Å": 0.03, "largest_move_of_a_host_atom_Å": 0.23, "the_cell's_moment_μB": 1, "moment_on_the_guest_μB": 0.16, "highest_filled_orbital": {"eV": 0.08, "percent_on_the_guest": 10}, "lowest_empty_orbital": {"eV": 0.49, "percent_on_the_guest": 18}}, "0": {"nearest_atoms_Å": {"B": [1.75, 1.75, 1.75, 1.75]}, "guest_off_its_site_Å": 0.0, "largest_move_of_a_host_atom_Å": 0.19, "the_cell's_moment_μB": 0, "highest_filled_orbital": {"eV": 0.29, "percent_on_the_guest": 15}, "lowest_empty_orbital": {"eV": 5.67, "percent_on_the_guest": 1}}}}, "HSE06": {"moments_and_shares": "Hirshfeld's and Voronoi's, in our DFT code", "nearest_atoms_of_the_replaced_atom_Å": {"B": [1.56, 1.56, 1.56, 1.56]}, "by_charge": {"+1": {"nearest_atoms_Å": {"B": [1.77, 1.77, 1.83, 1.83]}, "guest_off_its_site_Å": 0.03, "largest_move_of_a_host_atom_Å": 0.25, "the_cell's_moment_μB": 1, "moment_on_the_guest_μB": 0.24, "highest_filled_orbital": {"eV": 0.08, "percent_on_the_guest": 11}, "lowest_empty_orbital": {"eV": 1.23, "percent_on_the_guest": 22}}, "0": {"nearest_atoms_Å": {"B": [1.77, 1.77, 1.77, 1.77]}, "guest_off_its_site_Å": 0.0, "largest_move_of_a_host_atom_Å": 0.21, "the_cell's_moment_μB": 0, "highest_filled_orbital": {"eV": 0.35, "percent_on_the_guest": 16}, "lowest_empty_orbital": {"eV": 6.51, "percent_on_the_guest": 1}}}}, "DD-RSH-CAM": {"moments_and_shares": "Hirshfeld's and Voronoi's, in our DFT code", "nearest_atoms_of_the_replaced_atom_Å": {"B": [1.56, 1.56, 1.56, 1.56]}, "by_charge": {"+1": {"nearest_atoms_Å": {"B": [1.77, 1.77, 1.81, 1.85]}, "guest_off_its_site_Å": 0.04, "largest_move_of_a_host_atom_Å": 0.26, "the_cell's_moment_μB": 1, "moment_on_the_guest_μB": 0.25, "highest_filled_orbital": {"eV": 0.09, "percent_on_the_guest": 12}, "lowest_empty_orbital": {"eV": 2.06, "percent_on_the_guest": 23}}, "0": {"nearest_atoms_Å": {"B": [1.77, 1.77, 1.77, 1.77]}, "guest_off_its_site_Å": 0.0, "largest_move_of_a_host_atom_Å": 0.21, "the_cell's_moment_μB": 0, "highest_filled_orbital": {"eV": 0.38, "percent_on_the_guest": 16}, "lowest_empty_orbital": {"eV": 7.29, "percent_on_the_guest": 1}}}}}, "structure": {"host": {"relaxed_in": "r²SCAN", "relaxed_by": "our DFT code", "cell": {"a": 3.61}, "sites": [["B", "4a", 0, 0, 0], ["N", "4c", 0.25, 0.25, 0.25]], "starting_structure": "a measured one from the Crystallography Open Database"}, "defect_in_r²SCAN": {"supercell_vectors_Å": [[-7.219, 0.0, 7.219], [0.0, 7.219, 7.219], [-7.219, 7.219, 0.0]], "the_16_nearest_atoms_from_the_guest_by_charge_Å": {"+1": [["B", -1.02, 1.02, 0.99], ["B", 1.02, -1.02, 0.99], ["B", -1.02, -1.02, -1.09], ["B", 1.02, 1.02, -1.09], ["N", -1.82, -1.82, -0.03], ["N", 1.82, 1.82, -0.03], ["N", -1.84, 0.01, 1.82], ["N", 1.84, -0.01, 1.82], ["N", -0.01, 1.85, 1.82], ["N", 0.01, -1.85, 1.82], ["N", 1.85, -1.85, -0.02], ["N", -1.85, 1.85, -0.02], ["N", -1.84, 0.0, -1.87], ["N", 1.84, 0.0, -1.87], ["N", 0.0, -1.84, -1.87], ["N", 0.0, 1.84, -1.87]], "0": [["B", -1.01, -1.01, -1.01], ["B", 1.01, 1.01, -1.01], ["B", 1.01, -1.01, 1.01], ["B", -1.01, 1.01, 1.01], ["N", -0.01, 1.84, 1.84], ["N", 1.84, 0.0, 1.84], ["N", 1.84, 1.85, -0.01], ["N", 0.01, -1.84, 1.84], ["N", 1.84, -1.85, 0.0], ["N", -1.85, 0.01, 1.84], ["N", -0.01, -1.84, -1.85], ["N", -1.85, -1.84, -0.01], ["N", 1.84, 0.01, -1.85], ["N", -1.85, -0.01, -1.85], ["N", -1.85, 1.85, 0.0], ["N", 0.01, 1.85, -1.85]]}}}, "notes": {"on all the methods": ["Charges from +4 to −2 were calculated, in a supercell of 128 atoms whose images lie 10.2 Å apart. There, at one mean-value k-point, away from Γ, VASP relaxed 34 defect structures with PBEsol, and then, with r²SCAN, the best at each charge that the defect held. A relaxation stops, often at its first step in the second functional, once it is predicted to gain under 4 meV more in the first or 8 meV in the second (16 after its first step), and that gain is counted. One that runs out of steps may have up to 50 meV left. The size correction (after Kumagai and Oba) uses a static permittivity of 6.9. Of the structures in PBEsol, 12 began from random distortions, at charges of +2, +1 and 0. Where PBEsol left other forms near the best there, the lowest few were relaxed in r²SCAN too. That stage found no clearly lower state that is counted.", "An electron that might trap itself beside it wasn't sought.", "Only the nearest neighbours are listed, so longer bonds may be left out.", "Every value leaves out spin–orbit coupling, which in r²SCAN hardly changes the host's gap.", "The host was relaxed with its symmetry kept. On a coarser k-mesh that both codes took, VASP's gap with the supercell's PAW files differs from our DFT code's in HSE06 by −0.008 eV (−0.1%), and in DD-RSH-CAM by −0.005 eV (−0.1%).", "DD-RSH-CAM's share of exact exchange comes from the electronic permittivity in r²SCAN, and wasn't made self-consistent. Fitted to the screening in the random-phase approximation on r²SCAN's bands, its inverse range is 1.65 Å⁻¹.", "The search can still miss a lower structure. In 91 settled defects of a random sample, twelve further random starting structures at each charge that they held lowered the least energy at some Fermi level by over 0.1 eV in 11, in r²SCAN's first supercell. The median of those falls was 0.4 eV (17% of the gap), and the largest 1.9 eV. Counting unstable charges too, 27 of 424 states fell by over 0.1 eV. This record's values include no such further random structures.", "To scale any error here, 0.1 eV is 1.7% of this crystal's gap in HSE06. The tests and other runs of ours that the methods' notes cite mostly used earlier builds of the programs."], "on r²SCAN": ["Aligned by the mean electrostatic potential, HSE06's valence-band top lies 0.70 eV below r²SCAN's, and its conduction-band bottom 0.11 eV above r²SCAN's, whose gap is 4.98 eV with the supercell's settings. Unless it is said below, a deep level stays put while those edges move, so its depth changes by that edge's shift.", "With r²SCAN, VASP also relaxed the states that are stable or nearly so in a larger supercell, of 280 atoms whose images lie 13.0 Å apart, and corrected them likewise. That changed their energies by 0.00 eV at +1, +0.05 eV at +1 with the hole trapped and −0.13 eV at 0. One more state was run in that cell, but at a charge of +2, a carrier that was held in the first cell didn't stay localised there by our test, which can be too strict, so its energy is less sure. The results include those changes, while the structures and the relaxation that follows a capture are the first cell's. Any other charge takes the change of the nearest one that was repeated without a trapped carrier. Counting from the valence-band top, the first cell alone gave (+1/0) at 0.85 eV. A still larger cell might move (+1/0) and the formation energy by up to as much again, either way.", "At a charge of 0, it has 4 B at 1.75 Å, where N had 4 B at 1.56 Å. At a charge of +1, with one unpaired electron and 35% of the atoms' spin on one P and two N, it has 4 B at 1.75 to 1.80 Å, where N had 4 B at 1.56 Å.", "At a charge of +1 the defect can capture an electron from the conduction-band bottom, which frees 5.07 eV. The atoms then move, by 0.4 amu^½ Å in mass-weighted distance, and give 0.44 eV to phonons, so the emission peaks at 4.64 eV. Of that relaxation, 0.16 eV is the correction for the cell's size, mostly for the ions' polarisation beyond it. The motion and its forces are only those within the cell. By the forces that set off that motion, the phonons' mean energy is 139 meV, and so the Huang–Rhys factor is 3.1. That makes the band 0.58 eV wide at half its height in the cold, and 0.58 eV at 300 K. The two states' parabolas cross 12.3 eV up, which is the classical barrier to capture without light. Any error in HSE06's gap passes into these energies. Stiff modes rule the phonons' mean energy, so the Huang–Rhys factor is a lower bound. In our tests of an earlier version of this method in GaN, emission peaks were 0.15 to 0.9 eV too low, or 4 to 26% of its gap.", "These numbers aren't settled, and are only for information. With the Fermi level at the valence-band top, the formation energy came out at 4.84 eV at a charge of +2.", "With the Fermi level at the valence-band top, the formation energy is 7.96 eV at a charge of +4 and 6.38 eV at +3. By these runs those charges are never stable, and in a larger cell the defect may not keep them.", "N₂ is taken as no richer than at 1000 K and 1 bar, and all else is at 0 K.", "The supercell's shape and volume were held, and the strain around this P reaches its images, so the formation energies may be too high or too low.", "HSE06 often makes so wide a gap too narrow, by a few tenths of an eV or, in the widest, by over 2 eV, so levels may lie further from one edge or both than is given, and one just inside the true gap may be missed. The edges' error also passes into the formation energies of charged states, and of those with a shallow or localised carrier.", "The chemical potentials rest on energies at 0 K in r²SCAN, by our DFT code, of the elements, the host and any competing phases, each relaxed within its symmetry and searched for lower magnetic states in small cells. Those phases were picked from lists of known and predicted crystals by earlier calculations and learned potentials' estimates, so one may have been missed. Unmeasured cells that seem to be only the host with a little of the guest weren't counted.", "The formation energy depends only on the difference between the two chemical potentials, and other pairs may give the same."], "on HSE06": ["Our DFT code then relaxed the perfect cell and six of the defect's structures in HSE06, on the same lattice. The perfect cell's atoms hardly moved. The valence-band top is the perfect cell's highest level, moved by HSE06's step from its k-point to the true top, and the gap of 5.8 eV is HSE06's by our DFT code.", "At each structure's end our DFT code searched for a lower electronic state, with the net spin free. The atoms were held in that search, so it can miss a state that is lower only once they have moved. For the states that count it found none more than 0.03 eV lower.", "With r²SCAN, VASP also relaxed the states that are stable or nearly so in a larger supercell, of 280 atoms whose images lie 13.0 Å apart, and corrected them likewise. That changed their energies by 0.00 eV at +1 and −0.13 eV at 0. One more state was run in that cell, but at a charge of +2, a carrier that was held in the first cell didn't stay localised there by our test, which can be too strict, so its energy is less sure. HSE06 wasn't run in that cell, and its energies at those charges are given the same changes. A still larger cell might move a level by up to as much again, either way. Any other charge takes the change of the nearest one that was repeated without a trapped carrier. Where its own hole is spread and not trapped, that state takes the change of the one without it.", "As the Fermi level rises through the gap, the defect's charge goes from +1 to 0. (+1/0) lies 0.35 eV above the valence-band top and 5.44 eV below the conduction-band bottom. No negative state was found to be stable in the gap.", "Counting from the valence-band top, the study from r²SCAN's energies, in the same gap, has (+1/0) at 0.72 eV.", "At a charge of 0, it has 4 B at 1.77 Å, where N had 4 B at 1.56 Å. At a charge of +1, with one unpaired electron, it has 4 B at 1.77 to 1.83 Å, where N had 4 B at 1.56 Å.", "The defect's own relaxation in HSE06 gained 0.20 eV at +4, 0.11 eV at +3, 0.05 eV at +2, 0.04 eV at +1 and 0.03 eV at 0.", "At a charge of +1 the defect can capture an electron from the conduction-band bottom, which frees 5.44 eV. The atoms then move, by 0.5 amu^½ Å in mass-weighted distance, and give 0.60 eV to phonons, so the emission peaks at 4.84 eV. Of that relaxation, 0.17 eV is the correction for the cell's size, mostly for the ions' polarisation beyond it. The motion and its forces are only those within the cell. By the forces that set off that motion, the phonons' mean energy is 140 meV, and so the Huang–Rhys factor is 4.3. That makes the band 0.68 eV wide at half its height in the cold, and 0.68 eV at 300 K. The two states' parabolas cross 9.8 eV up, which is the classical barrier to capture without light. Any error in HSE06's gap passes into these energies. Stiff modes rule the phonons' mean energy, so the Huang–Rhys factor is a lower bound. This hybrid's light, as it's calculated here, wasn't checked against measurement.", "HSE06 often makes so wide a gap too narrow, by a few tenths of an eV or, in the widest, by over 2 eV, so levels may lie further from one edge or both than is given, and one just inside the true gap may be missed."], "on DD-RSH-CAM": ["Our DFT code then relaxed the perfect cell and six of the defect's structures in DD-RSH-CAM, on the same lattice. The perfect cell's atoms hardly moved. The valence-band top is the perfect cell's highest level, moved by DD-RSH-CAM's step from its k-point to the true top, and the gap of 6.5 eV is DD-RSH-CAM's by our DFT code. DD-RSH-CAM's share of exact exchange falls from 100% at short range to 22% at long range, which is the inverse of the crystal's electronic permittivity, and is half way between at 0.3 Å.", "At each structure's end our DFT code searched for a lower electronic state, with the net spin free. The atoms were held in that search, so it can miss a state that is lower only once they have moved. For the states that count it found none more than 0.03 eV lower.", "With r²SCAN, VASP also relaxed the states that are stable or nearly so in a larger supercell, of 280 atoms whose images lie 13.0 Å apart, and corrected them likewise. That changed their energies by 0.00 eV at +1 and −0.13 eV at 0. One more state was run in that cell, but at a charge of +2, a carrier that was held in the first cell didn't stay localised there by our test, which can be too strict, so its energy is less sure. DD-RSH-CAM wasn't run in that cell, and its energies at those charges are given the same changes. A still larger cell might move a level by up to as much again, either way. Any other charge takes the change of the nearest one that was repeated without a trapped carrier. Where its own hole is spread and not trapped, that state takes the change of the one without it.", "As the Fermi level rises through the gap, the defect's charge goes from +1 to 0. (+1/0) lies 0.77 eV above the valence-band top and 5.78 eV below the conduction-band bottom. No negative state was found to be stable in the gap.", "Counting from the valence-band top, the study from r²SCAN's energies, in HSE06's gap of 5.8 eV, has (+1/0) at 0.72 eV. That puts (+1/0) 5.07 eV below HSE06's conduction-band bottom.", "At a charge of 0, it has 4 B at 1.77 Å, where N had 4 B at 1.56 Å. At a charge of +1, with one unpaired electron and 46% of the atoms' spin on one P, one B and one N, it has 4 B at 1.77 to 1.85 Å, where N had 4 B at 1.56 Å.", "The defect's own relaxation in DD-RSH-CAM gained 0.37 eV at +4, 0.18 eV at +3, 0.08 eV at +2, 0.01 eV at +1 and 0.04 eV at 0.", "At a charge of +1 the defect can capture an electron from the conduction-band bottom, which frees 5.78 eV. The atoms then move, by 0.5 amu^½ Å in mass-weighted distance, and give 0.66 eV to phonons, so the emission peaks at 5.11 eV. Of that relaxation, 0.17 eV is the correction for the cell's size, mostly for the ions' polarisation beyond it. The motion and its forces are only those within the cell. By the forces that set off that motion, the phonons' mean energy is 140 meV, and so the Huang–Rhys factor is 4.7. That makes the band 0.72 eV wide at half its height in the cold, and 0.72 eV at 300 K. The two states' parabolas cross 9.9 eV up, which is the classical barrier to capture without light. Any error in DD-RSH-CAM's gap passes into these energies. Stiff modes rule the phonons' mean energy, so the Huang–Rhys factor is a lower bound. This hybrid's light, as it's calculated here, wasn't checked against measurement."]}, "run_times": ["HSE06 single point, with a search for lower states, in our DFT code, 2 runs (128 atoms): 74 to 215 s each on 8 vCPUs (AMD EPYC).", "HSE06 relaxation, with a search for lower states, in our DFT code, 7 runs (128 atoms): 81 to 3,014 s each on 8 vCPUs (AMD EPYC, Intel Xeon).", "HSE06 band edges of the host in our DFT code (2 atoms): 5 s on 16 vCPUs (AMD EPYC).", "DD-RSH-CAM single point, with a search for lower states, in our DFT code, 2 runs (128 atoms): 133 to 271 s each on 8 vCPUs (AMD EPYC).", "DD-RSH-CAM relaxation, with a search for lower states, in our DFT code, 7 runs (128 atoms): 178 to 2,197 s each on 8 vCPUs (AMD EPYC, Intel Xeon).", "DD-RSH-CAM band edges of the host in our DFT code (2 atoms): 8 s on 16 vCPUs (AMD EPYC).", "HSE06 single point of a reference in our DFT code, 2 runs (2 to 4 atoms): 8 to 54 s each on 8 vCPUs (AMD EPYC, Intel Xeon).", "r²SCAN single point, with a search for lower states, in our DFT code, 3 runs (128 atoms): 38 to 90 s each on 8 vCPUs (AMD EPYC, Intel Xeon).", "r²SCAN single point of a reference in our DFT code, 2 runs (2 to 4 atoms): 3 to 4 s each on 8 vCPUs (AMD EPYC).", "G₀W₀ of the host in our DFT code (2 atoms): 7 s on 16 vCPUs (AMD EPYC).", "G₀W₀ of a doped supercell in our DFT code (128 atoms): 64 s on 16 vCPUs (Intel Xeon)."]}